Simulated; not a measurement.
{"formula": "Ca2Sn3O8", "space_group": "C2/m", "property": "surface energy and band edges", "of": {"face": "(0 0 1)", "terminations": ["O, with O at 0.14 Å and 2 Sn at 0.43 Å beneath it as cut", "Ca, with 2 O at 0.26 Å beneath it as cut"]}, "method": {"name": "r²SCAN on a slab, with HSE06 for the band edges that are marked so", "program": "dft", "known_error": "In our tests on ten faces, ionisation energies were on average 0.4 eV off in HSE06 and 0.8 in r²SCAN, and up to 1.1 and 1.7 too low (MgO), and seven faces' affinities 0.3 and 0.4 eV off on average, and up to 0.9 and 1.2; the surface energy is untested."}, "notes": ["The band edges are the crystal's own, and leave out the face's states in the gap, which either side may hold.", "The cut breaks 8.3 Sn–O (2.06 to 2.10 Å) and 5.5 Ca–O (2.31 to 2.48 Å) bonds per nm², for the two new faces together.", "The slab's two sides differ, so its energy and stress are their means, and any pair of numbers is in the order of the terminations.", "The slab is bare and stoichiometric. A learned potential (PET-OMat) chose its cut and starting positions, from which r²SCAN relaxed it, with its middle held. A reconstruction may have been missed.", "The values leave out spin–orbit coupling.", "The remaining notes are on the crystal's structure and ground state.", "The gap in r²SCAN is typically 20 to 30% too narrow, by our tests."], "values": {"mean_surface_energy_J_per_m2": 1.25, "ionisation_energy_eV": [7.46, 5.92], "electron_affinity_eV": [4.19, 2.65], "ionisation_energy_hse06_eV": [8.22, 6.68], "electron_affinity_hse06_eV": [3.9, 2.36], "filled_surface_states_above_valence_top_eV": 0.7, "empty_surface_states_below_conduction_bottom_eV": 0.3, "mean_tensile_surface_stress_averaged_over_directions_N_per_m": 0.8, "outer_atoms_move_out_from_slab_middle_A": [{"O": 0.12}, {"Ca": -0.39}]}, "structure": {"cell": {"a": 11.362, "b": 6.349, "c": 5.335, "beta": 110.6}, "sites": [["Ca", "4i", 0.2803, 0, 0.8453], ["Sn", "2a", 0, 0, 0], ["Sn", "4h", 0, 0.2619, 0.5], ["O", "4i", 0.1013, 0, 0.4136], ["O", "4i", 0.392, 0, 0.5585], ["O", "8j", 0.1089, 0.2206, 0.8972]], "relaxed_in": "r²SCAN", "starting_structure": "a calculated one from the Materials Project", "slab": {"atoms": 65, "thickness_A": 25.0, "surface_cell": {"a": 6.35, "b": 6.51, "gamma": 119.2}}}, "ground_state": {"method": "r²SCAN", "program": "dft", "energy_above_hull_meV_per_atom": 17, "magnetic_order": "none"}, "run_times": {"this_property": ["The learned potential PET-OMat, first guess at the structure, which DFT may not use (13 atoms): 10 s on 4 vCPUs (AMD EPYC).", "The learned potential PET-OMat, screening and relaxations of candidate slabs, 3 runs (at most 128 atoms): from 95 s (1 face) to 11 min (15 faces) on 16 vCPUs (AMD EPYC), summing to 16 min.", "r²SCAN relaxation in a fixed cell (26 atoms, 9 k-points, cell with vacuum, 4 steps): 21 s on 4 vCPUs (Intel Xeon 6975P-C).", "r²SCAN relaxation in a fixed cell, 5 runs (9 k-points, cell with vacuum): from 14 s (26 atoms, 5 steps) to 35 s (65 atoms, 5 steps) on 16 vCPUs (AMD EPYC), summing to 1.8 min.", "r²SCAN single point (26 atoms, 16 k-points, cell with vacuum): 3 s on one H100 GPU.", "r²SCAN single point, 7 runs: from 5 s (13 atoms, 80 k-points) to 36 s (65 atoms, 16 k-points, cell with vacuum) on 16 vCPUs (AMD EPYC), summing to 2.5 min.", "r²SCAN single point, 5 runs: from 9 s (13 atoms, 80 k-points) to 24 s (39 atoms, 4 k-points, cell with vacuum) on 4 vCPUs (AMD EPYC), summing to 83 s.", "r²SCAN single point with band energies, 3 runs (16 k-points, cell with vacuum): from 28 s (39 atoms, bands at 22 k-points) to 64 s (65 atoms, bands at 13 k-points) on 16 vCPUs (AMD EPYC), summing to 2.2 min.", "r²SCAN single point with band energies, 2 runs (13 atoms, bands at 1 k-point): 7 s (30 k-points) and 12 s (48 k-points) on 4 vCPUs (AMD EPYC).", "HSE06 single point with band energies, 2 runs (13 atoms, 30 k-points, bands at 1 k-point): 7 to 14 s each on 16 vCPUs (AMD EPYC).", "HSE06 single point, 3 runs (cell with vacuum): from 2.7 min (26 atoms, 6 k-points) to 5.8 min (39 atoms, 4 k-points) on 16 vCPUs (AMD EPYC), summing to 12 min.", "Together these used 9.4 vCPU-hours and 3 s of an H100.", "These runs were for 3 cuts of its faces together."]}}